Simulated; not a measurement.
{"formula": "Sc6CSe5", "space_group": "C2/m", "property": "optical response and colour of a metal", "method": {"name": "r²SCAN", "program": "dft", "known_error": "In our tests on 21 metals, its reflectance near 633 nm missed the measured one by 4 percentage points in the median, but by 19 to 28 in copper, TiN and AuAl₂, and in an earlier test by 38 in VN."}, "notes": ["The spectrum is that of independent particles, without local fields or spin–orbit coupling. The free electrons' damping isn't calculated, but taken as 0.1 eV. The transitions between bands are smeared by 0.1 eV, and their lifetimes, which would smooth peaks and dips, are left out.", "A reflectance is a flat surface's at normal incidence, and the colour is that of its mirror reflection in daylight. They and ε are means over polarisations. The film is free-standing and has that mean ε, and the sunlight is AM1.5G. The sphere is far smaller than the wavelength, and a value for a range is a mean over photon energy. The dip is the lowest clear local minimum from 390 to 750 nm, and its place is only rough.", "The lowest plasmon is taken as the first energy at which ε₁ rises through zero with an ε₂ under 2, or under 5 if that zero is sharp. The strongest peak of energy loss can lie far higher. Over 8 eV ε₁ often grazes zero, so the plasmon can be many eV wide, and another zero could have counted. Its energy hasn't been tested against measurement."], "structure": {"cell": {"a": 6.578, "b": 11.383, "c": 6.538, "beta": 109.46}, "sites": [["Sc", "4i", 0.213, 0, 0.7771], ["Sc", "8j", 0.2162, 0.1436, 0.2186], ["C", "2a", 0, 0, 0], ["Se", "2d", 0, 0.5, 0.5], ["Se", "4g", 0, 0.3339, 0], ["Se", "4h", 0, 0.1735, 0.5]], "relaxed_in": "r²SCAN", "starting_structure": "a guess, made by putting other elements into another crystal's structure, and relaxing or resizing it with learned potentials"}, "values": {"unscreened_plasma_energy_of_free_electrons_eV": 3.04, "least_unscreened_plasma_energy_over_polarisations_eV": 2.96, "polarisation_of_plasmon_and_onset": "none, as they are those of the mean ε", "lowest_plasmon_eV": 18.38, "interband_onset_eV": null, "reflectance_percent": {"450 nm": 23, "550 nm": 17, "633 nm": 22, "650 nm": 24}, "permittivity_at_633_nm": {"ε1": 1.9, "ε2": 4.3}, "dip_in_reflectance": {"wavelength_nm": 540, "reflectance_percent": 17}, "interband_ε2": {"0.5 eV": 25, "0.75 eV": 8.2, "1 eV": 13, "1.25 eV": 11, "1.5 eV": 6.7, "2 eV": 4.0, "3 eV": 4.2, "5 eV": 8.9}, "colour_CIELAB": {"L*": 50, "a*": 9, "b*": -8, "C*": 12}, "sunlight_absorbed_by_an_opaque_piece_percent": 64, "daylight_through_a_10_nm_film_percent": 70, "width_of_hyperbolic_range_eV": 0.0, "absorption_of_a_small_sphere_in_water_um2_per_um3": {"400 to 700 nm": 13, "700 to 1350 nm": 15}, "mean_interband_ε2_from_800_to_2500_nm": 12}, "ground_state": {"method": "r²SCAN", "program": "dft", "energy_above_hull_meV_per_atom": 0, "magnetic_order": "none"}, "notes_on_the_results": {"notes": ["The free electrons' plasma energy is 3.04 eV (3.1 at 34° from a, 3.0 at 15° from c and 3.0 along b). The mean ε₁ first rises through zero at 0.93 eV, but with an ε₂ of 12 that is too damped to count as a plasmon. The lowest zero that is sharp, or has little loss, is the plasmon at 18.38 eV.", "Up to 8 eV, the mean ε₂ of the transitions between bands has local peaks of 15 at 1.1 eV and 10 at 5.5 eV. It is already over 1 at 0.3 eV, the lowest energy that is looked at, so no onset is given. A clear window, in which it stays under 1 just above the plasmon, is looked for only where the plasmon lies under 5 eV.", "At 633 nm, depending on the polarisation, the reflectance runs from 20 to 25%, a contrast of 4 points by the unrounded values.", "Between 0.5 and 5 eV, a small sphere of it in water absorbs with its most prominent peak at 1.74 eV, where its cross-section for each volume is 21 μm² per μm³ and ε is 0.43 + 4.9i for the polarisation that absorbs most. By 5 eV that cross-section has risen further, to 36. The sphere's plasmon needs ε₁ near −3.5 and a small ε₂.", "From 5.95 eV to 6.26 eV, ε₁ is negative for one polarisation and positive for another, and that is the widest of several such stretches. But to count as hyperbolic it has to be larger in size than ε₂ in both, and no such range is 0.05 eV wide. Within that stretch it comes nearest at 6.04 eV, where ε is −0.18 + 8.2i at 15° from a and 1.1 + 8.1i at 34° from c."]}, "run_times": {"this_property": ["r²SCAN single point with independent-particle optics (12 atoms, 288 k-points, 174 bands, k·p interpolation between the k-points): 63 s on 16 vCPUs (AMD EPYC)."]}}